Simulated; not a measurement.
{"formula": "K3Au3Bi2", "space_group": "R-3m", "property": "spin–orbit splittings at the band edges", "method": {"name": "r²SCAN with spin–orbit coupling", "program": "dft", "known_error": "In our tests on 11 semiconductors with no atom heavier than tellurium, r²SCAN's split-off energies were typically 5% under the measured ones (in Carrier and Wei, arXiv:cond-mat/0403409), while its gaps are usually too narrow, and its spin splittings have had only one test against measurement (Sakano et al., arXiv:1205.3005)."}, "notes": ["The bands, and so the gap, were made self-consistent with spin–orbit coupling, with no atom moved.", "The crystal has an inversion, which with time reversal keeps every level twofold, so no band's spins are split.", "Coordinates of k are in the reciprocal axes of the conventional cell.", "The remaining notes are on the crystal's structure and ground state.", "The ground state's two gaps alone don't show whether spin–orbit coupling has inverted the bands.", "Without spin–orbit coupling, the gap in r²SCAN+rVV10 of a compound of Pb, Bi or Po can be far wider than the real one, as it is in PbTe and Bi₂Te₃.", "With spin–orbit coupling a gap in r²SCAN+rVV10 is usually too narrow, unless the bands are inverted, so it needn't be nearer the real one than the gap without."], "caution": "Some of these results are doubtful; see the notes after them.", "structure": {"cell": {"a": 6.153, "c": 21.991}, "sites": [["K", "3a", 0, 0, 0], ["K", "6c", 0, 0, 0.4231], ["Au", "9d", 0.5, 0, 0.5], ["Bi", "6c", 0, 0, 0.2637]], "relaxed_in": "r²SCAN+rVV10", "starting_structure": "a calculated one, made by putting other elements into a structure from the Materials Project or the Crystallography Open Database and relaxing it with the learned potential PET-OMat"}, "values": {"r²SCAN_gap_without_the_coupling_eV": 0.98, "r²SCAN_gap_with_the_coupling_eV": 0.55, "valence_top_at": "zone-boundary point k = (0, 0, 1.5)", "conduction_bottom_at": "zone-boundary point k = (0, 0, 1.5)", "valence_spin_splitting_meV": 0, "valence_spin_splitting_coefficient_α_eV_Å": 0, "conduction_spin_splitting_meV": 0, "conduction_spin_splitting_coefficient_α_eV_Å": 0}, "ground_state": {"method": "r²SCAN+rVV10", "program": "dft", "energy_above_hull_meV_per_atom": 0, "magnetic_order": "none"}, "notes_on_the_results": {"notes": ["In so narrow a gap the coupling may have inverted the bands, which this calculation doesn't check.", "Without the coupling, neither edge is a threefold level that lies clear of the other bands, so no split-off energy is given."]}, "run_times": {"this_property": ["r²SCAN single point, 2 runs (8 atoms): 7 s (50 k-points) and 7 s (196 k-points) on 4 vCPUs.", "r²SCAN single point with band energies, 2 runs (8 atoms, 108 k-points): 17 s (bands at 37 k-points) and 18 s (bands at 90 k-points) on 4 vCPUs.", "r²SCAN+SOC single point with band energies (8 atoms, 108 k-points, with a search for the band edges over many further k-points): 24 s on 16 vCPUs (Intel Xeon).", "Together these used 9.7 vCPU-minutes."]}}